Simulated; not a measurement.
{"formula": "Hf2AuAl2", "space_group": "P4/mbm", "property": "Mössbauer parameters", "of": {"nucleus": "197Au"}, "method": {"name": "r²SCAN", "program": "dft", "known_error": "Those of linear gold(I) were 11 to 38% too small, and those of square-planar gold(III) up to 1.9 mm/s off, most of all where the measured one is near zero."}, "notes": ["Spin–orbit coupling is left out, which can move the gradients at and beside Hf and Au. In our tests it moved some heavy elements' by next to nothing, and Bi's in Bi₂Se₃ by over half.", "The line was fitted to shifts from −1.47 to +2.45 mm/s, so one outside that range may be further off."], "values": {"sites": {"Au": {"isomer_shift_mm_per_s": null, "quadrupole_splitting_mm_per_s": -0.3, "Vzz_1e21_V_per_m2": -2.86, "asymmetry": 0, "Vzz_axis": "along c"}}}, "structure": {"cell": {"a": 6.527, "c": 4.281}, "sites": [["Hf", "4g", 0.163, 0.663, 0], ["Au", "2b", 0, 0, 0.5], ["Al", "4h", 0.3625, 0.8625, 0.5]], "relaxed_in": "r²SCAN", "starting_structure": "a calculated one from the Alexandria database"}, "ground_state": {"method": "r²SCAN", "program": "dft", "energy_above_hull_meV_per_atom": 14, "magnetic_order": "none"}, "notes_on_the_results": {"notes": ["The parameters are for atoms at rest. Velocities are for the γ ray of 77.3 keV. The splitting has the sign of eQVzz, for the ground level's tabulated quadrupole moment Q of +547 mb (Stone, IAEA, INDC(NDS)-0833, 2021).", "At Au the isomer shift comes out as +3.47 mm/s.", "By Löwdin's projections in the DFT code, Au's d orbitals hold 9.47 electrons, and dxy + dx²−y² − (dxz + dyz)/2 − dz² is −0.09, with z along the axis of Vzz. These counts move charge from anions to cations, so they compare only between sites with like neighbours, and to about 0.03 electron. A positive imbalance makes Vzz more positive, but uneven p orbitals, which aren't counted, often outweigh it.", "The isomer shift is against a source in Pt, from the density at the nucleus by a straight line that is fitted to the measured shifts of 12 sites. It misses those by nearly a fifth of their range, so the shift isn't given as a value."]}, "run_times": {"this_property": ["r²SCAN single point with electric field gradients (10 atoms, 2,106 k-points): 2.2 min on 4 vCPUs (Intel Xeon).", "r²SCAN single point with electric field gradients on a coarser k-mesh as a check (10 atoms, 980 k-points): 64 s on 4 vCPUs (Intel Xeon).", "r²SCAN single point (10 atoms, 504 k-points): 17 s on 4 vCPUs (AMD EPYC).", "Together these used 14 vCPU-minutes."]}}